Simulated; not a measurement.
{"formula": "C6H2NF5", "space_group": "Cc", "property": "effective masses", "method": {"name": "r²SCAN+rVV10 without spin–orbit coupling or phonons, as the bare bands' conductivity masses, averaged over each edge's carriers at 300 K", "program": "The DFT code and BoltzTraP2 26.3.1"}, "notes": ["A carrier's mass is the harmonic mean over directions.", "The distance to the next band is the least at one k-point, among the states within 0.1 eV of the edge.", "Coordinates of k are in the reciprocal axes of the conventional cell.", "The remaining notes are on the crystal's structure and ground state.", "In a crystal of molecules, the gap in r²SCAN+rVV10 was typically 35 to 45% narrower than by G₀W₀ in our tests."], "caution": "Some of these results are doubtful; see the notes after them.", "structure": {"cell": {"a": 7.569, "b": 13.123, "c": 6.172, "beta": 111.25}, "sites": [["C", "4a", 0, 0.0904, 0], ["C", "4a", 0.0629, 0.3024, 0.0029], ["C", "4a", 0.1646, 0.1284, 0.9811], ["C", "4a", 0.1956, 0.2323, 0.9852], ["C", "4a", 0.3673, 0.3419, 0.5228], ["C", "4a", 0.3988, 0.2381, 0.522], ["H", "4a", 0.1888, 0.4298, 0.9404], ["H", "4a", 0.4829, 0.0497, 0.4812], ["N", "4a", 0.0976, 0.4054, 0.0146], ["F", "4a", 0.2078, 0.3765, 0.5425], ["F", "4a", 0.2663, 0.1735, 0.5372], ["F", "4a", 0.294, 0.0639, 0.9588], ["F", "4a", 0.3583, 0.2674, 0.9739], ["F", "4a", 0.4699, 0.4896, 0.994]], "relaxed_in": "r²SCAN+rVV10", "starting_structure": "a measured one from the Crystallography Open Database"}, "values": {"electron_mass_mₑ": 0.64, "electron_masses_by_direction_mₑ": {"at 6° from the normal to the ab plane": 0.85, "across that direction": 0.57}, "electron_density_of_states_mass_mₑ": 0.64, "effective_density_of_conduction_states_at_300_K_per_cm3": 1.3e+19, "conduction_bottom_at": "Γ", "distance_to_the_next_conduction_band_eV": 1.19, "hole_mass_mₑ": 6.8, "hole_masses_by_direction_mₑ": {"at 3° from [101]": 3.0, "along b": 13, "at 16° from [10−1]": 35}, "hole_density_of_states_mass_mₑ": 11, "effective_density_of_valence_states_at_300_K_per_cm3": 9.4e+20, "valence_top_at": "near k = (0.32, 0, −0.33)", "distance_to_the_next_valence_band_eV": 0.19}, "ground_state": {"method": "r²SCAN+rVV10", "program": "dft", "energy_above_hull_meV_per_atom": 315, "magnetic_order": "none"}, "notes_on_the_results": {"notes": ["The remaining notes are on the crystal's structure and ground state.", "Its volume ends 5% smaller than in the measured structure from which it began. The calculation leaves out thermal and zero-point expansion."], "on_the_method": {"known_error": "We have no test on crystals of molecules or on bands as narrow as its holes', whose masses depend strongly on the functional, and whose real carriers often hop as small polarons."}}, "run_times": {"this_property": ["r²SCAN+rVV10 single point with band energies, 5 runs (28 atoms, 36 k-points): from 15 s (bands at 64 k-points) to 31 s (bands at 320 k-points) on 16 vCPUs (AMD EPYC), summing to 1.9 min.", "r²SCAN+rVV10 single point with band energies (28 atoms, 36 k-points, bands at 1 k-point): 14 s on 4 vCPUs (AMD EPYC).", "BoltzTraP2, band interpolation and Boltzmann transport (28 atoms, 3 bands, 581 irreducible k-points): 10 s on 4 vCPUs (AMD EPYC).", "Together these used 33 vCPU-minutes."]}}